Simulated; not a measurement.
{"step": "Sc(cyclo[CCHCHCHCH])* → Sc* + cyclo[CCHCHCHCH]*", "face": "Al₃Sc(111)", "about": "Part of a network of reactions for the thermal atomic layer deposition of Al3Sc on itself. The slab was cut from the crystal at rev-vdW-DF2's lattice (a = 4.094 Å), and is 7.3 Å thick, with its lowest 50% of atoms held and Al and Sc outermost. In rev-vdW-DF2 it had the lowest surface energy of 9 endings of 5 low-index faces that aren't polar, each in its smallest cell, at chemical potentials midway between those of the film's equilibria with its two neighbouring solids. In rev-vdW-DF2's tests of this slab with Cl, CO and an adatom, a finer k-mesh than the energies' moved an energy of adsorption by up to 0.03 eV (2.3%), a wider cell (where the site was the same) by 0.04 eV (2.8%), and more held layers by 0.11 eV (7.6%), where the percentages are of those energies' mean size.", "method": "Plane-wave PAW DFT in our DFT code. rev-vdW-DF2 made the structures and vibrations, from starts that learned potentials proposed, and r²SCAN+rVV10, optB88-vdW and RPBE are single points on those structures. optB88-vdW is close kin to rev-vdW-DF2, so their agreement shows little, and RPBE has no dispersion, so it binds large fragments too weakly. A star marks what is adsorbed. Each fragment is alone in its cell on a clean face, where a film that grows is crowded and rough. Energies are electronic, with no zero-point energy unless they say so. The slab is Al48Sc16, with its lowest 32 atoms held, in a cell of 1.16 nm² by 25 Å, with a dipole correction. Its k-mesh is 2×2 shifted for structures and 3×3 shifted for energies, which are extrapolated from a Gaussian smearing of 0.2 eV. Each energy had a search for lower electronic states. rev-vdW-DF2's also tested for a magnet, and the other methods have spin only where it found one. Wavenumbers are with the slab held still, so by the reduced mass the stretch of a bond to one of its atoms is too low, by up to about half where that atom is much the lighter. Reactants and products are each at their lowest found, and apart, from runs that aren't among those timed here. Atoms count as bonded within 1.22 times the sum of their covalent radii plus 0.1 Å, and hollows of different stacking aren't told apart.", "search": "The learned potential PET-MAD began 32 scans, and refined the lowest. Another learned potential climbed from 32 copies of the lowest tops. DFT tried 2 of the lowest paths, and a lower one may exist. Moves between sites and conformers are taken to be faster than the step. One calculator jumped between all these structures, which is the likely cause of any warning on its trajectory's energy.", "known_errors": ["Against 15 barriers of small molecules on Ru, Rh, Ir and NiAl, derived from measurements (three are those of functionals that match molecular beams, one of them RPBE), the mean absolute error was 0.41 eV (46% of the mean size) in rev-vdW-DF2, 0.50 (55%) in r²SCAN+rVV10, 0.35 (39%) in optB88-vdW and 0.16 (18%) in RPBE. On average rev-vdW-DF2 put the 7 from the gas 0.56 eV (77%) too low, the 5 splittings on the surface 0.29 eV (31%) too low and the 3 recombinations 0.28 eV (22%) too high. In rev-vdW-DF2, 29 differences between them of over 0.2 eV (0.87 on average) were 58% off, and 86% had the right sign. So rev-vdW-DF2 missed our pass mark (0.2 eV and 25%, with differences under 50% off and 85% right in sign). RPBE met it. Trends between faces are barely tested. No measured case had a halogen, a precursor or a large ligand, or was on Mo or a silicide.", "In all 26 whole reactions that were checked against tabulated enthalpies (of metal halides, carbonyls and RuO₄), all four methods put the way from the gaseous precursor to the film too far uphill, by a mean 1.6 to 1.9 eV a molecule (47% to 57% of the mean size). Their spread doesn't show this error, and how it's shared among the steps is unknown.", "A random 162 steps were searched again on PET-MAD alone, about three times as hard and from another seed. In rev-vdW-DF2 its top was over 0.1 eV lower (about 14% of a typical barrier) in 24, and that much higher in 11. Only 10 of the lower ones were converged saddles that lead to the products, and those were at most 0.5 eV lower.", "As a test of the program alone, VASP made r²SCAN+rVV10 single points on the same structures for 1099 steps of smaller fragments without spin. Its barriers differed from our DFT code's by a mean 0.004 eV (0.6% of their mean size), and by at most 0.03."], "outcome": "The top is a saddle that was converged on DFT's forces, with a negative curvature along its mode. DFT relaxations from its two sides gave the structures before and after it. Those could stop at 0.05 eV/Å, so either may be a shelf and no true minimum. It's the highest point of a path of several stages, not all of which DFT followed.", "top_above_the_reactants_eV": {"rev-vdW-DF2": 1.77, "r²SCAN+rVV10": 2.02, "optB88-vdW": 1.75, "RPBE": 1.96, "range": "0.27 eV, 14% of their mean size (0.27 eV without RPBE)"}, "reaction_energy_eV": {"rev-vdW-DF2": 1.2, "r²SCAN+rVV10": 1.34, "optB88-vdW": 1.21, "RPBE": 1.36, "range": "0.16 eV, 13% of their mean size (0.14 eV without RPBE)", "signs": "agree"}, "rates": {"about": "By transition-state theory, at kT/h over the highest in free energy of the top and the two sides, with no tunnelling, diffusion or count of equivalent paths. Where two fragments meet, a constant is per site, and is to be multiplied by both coverages. The adsorbate's atoms vibrate harmonically on a rigid slab, with imaginary modes and those under 50 cm⁻¹ raised to that, which understates the entropy of what is loosely bound.", "°C": [200, 300, 400], "forward": {"rev-vdW-DF2_zero_point_change_to_the_top_eV": -0.01, "rev-vdW-DF2_prefactor_over_the_top_at_300_°C_per_s": "5.7e+12", "log10_rate_constant_per_s": {"rev-vdW-DF2": [-6.0, -2.7, -0.4], "r²SCAN+rVV10": [-8.7, -4.9, -2.3], "optB88-vdW": [-5.8, -2.5, -0.2], "RPBE": [-8.1, -4.4, -1.8], "range": [2.9, 2.4, 2.1], "range_without_RPBE": [2.9, 2.4, 2.1]}}, "backward": {"rev-vdW-DF2_zero_point_change_to_the_top_eV": -0.01, "rev-vdW-DF2_prefactor_over_the_top_at_300_°C_per_s": "4.7e+12", "log10_rate_constant_per_s": {"rev-vdW-DF2": [6.7, 7.8, 8.5], "r²SCAN+rVV10": [5.5, 6.8, 7.7], "optB88-vdW": [7.0, 8.0, 8.7], "RPBE": [6.3, 7.5, 8.3], "range": [1.5, 1.2, 1.0], "range_without_RPBE": [1.5, 1.2, 1.0]}}}, "in_rev-vdW-DF2": {"apart": {"Sc(cyclo[CCHCHCHCH])*": "Sc to 3 Al and 1 Sc; C to 1 Al and 1 Sc; C to 1 Sc; H to 1 Sc", "Sc*": "Sc to 3 Al", "cyclo[CCHCHCHCH]*": "C to 1 Al and 1 Sc; C to 1 Sc (×4)"}, "along_the_path": {"before": {"eV_against_the_top_on_the_structures_mesh": -0.65, "parting_Sc1–C2_Å": 2.25, "bonded": "Sc to 3 Al and 1 Sc; C to 1 Al and 1 Sc; C to 1 Sc (×4)"}, "top": {"eV_against_the_top_on_the_structures_mesh": 0.0, "parting_Sc1–C2_Å": 3.63, "bonded": "Sc to 3 Al and 1 Sc; C to 1 Al and 1 Sc; C to 1 Sc (×4)"}, "after": {"eV_against_the_top_on_the_structures_mesh": -0.36, "parting_Sc1–C2_Å": 5.29, "bonded": "Sc to 3 Al; C to 1 Al and 1 Sc; C to 1 Sc (×4)"}}, "at_the_top": {"bonds_to_the_slab_Å": {"Sc1–Al(s)": [2.76, 3.05, 3.11], "Sc1–Sc(s)": [2.79], "C2–Al(s)": [2.02], "C2–Sc(s)": [2.44], "C3–Sc(s)": [2.48], "C5–Sc(s)": [2.56], "C7–Sc(s)": [2.57], "C9–Sc(s)": [2.49]}, "own_bonds_Å": {"C2–C3": 1.44, "C3–C5": 1.43, "C5–C7": 1.41, "C2–C9": 1.44, "C7–C9": 1.42}, "bader_charge_e": -0.7, "bader_charges_e": {"Sc1": 0.76, "C2": -0.81, "C3": -0.24, "C5": -0.14, "C7": -0.14, "C9": -0.23}, "work_function_eV": {"clean": 4.43, "with_it": 3.56}, "d_band_centre_of_the_bonded_atoms_when_clean_eV": 1.95, "moment_of_the_cell_μB": 0.34, "largest_move_of_a_slab_atom_Å": 0.34, "wavenumbers_cm-1": "37 72 79 151 168 203 236 279 312 587 627 766 775 805 823 856 858 994 1009 1042 1101 1137 1265 1308 1364 1400 3040 3050 3115 3129", "structure_Å": "Sc1 0.00 0.00 2.08; C2 -3.43 -1.15 1.77; C3 -4.30 -0.04 2.08; H4 -3.99 1.01 2.12; C5 -5.55 -0.52 2.57; H6 -6.38 0.09 2.92; C7 -5.48 -1.93 2.60; H8 -6.26 -2.60 2.97; C9 -4.20 -2.32 2.13; H10 -3.80 -3.34 2.20; Sc(s) 0.56 -1.25 -0.35; Al(s) -2.15 -1.24 0.21; Al(s) 1.95 1.23 0.09; Al(s) -0.96 1.29 -0.16; Sc(s) -5.24 -1.27 0.13"}}, "doubts": ["Some of these results are doubtful; see the notes after them."], "notes_on_the_results": {"doubts": ["On a rigid slab the saddle has no imaginary mode, so its lowest one is left out of the rates.", "The top had the program's warning on its electronic state: unconfirmed state."]}, "run_times": ["a search for a fragment's poses with the learned potential PET-MAD (74 atoms): 688 s on 16 vCPUs (AMD EPYC).", "a search for a step's saddles with the learned potential PET-MAD (74 atoms): 2,030 s on 16 vCPUs (AMD EPYC).", "rev-vdW-DF2 search for a saddle and its ends in our DFT code, with the learned potential PET-MAD choosing the steps, 2 runs (74 atoms): 180 to 990 s each on 16 vCPUs (AMD EPYC).", "rev-vdW-DF2 relaxation of a slab in our DFT code (64 atoms): 17 s on 16 vCPUs (AMD EPYC).", "rev-vdW-DF2 single point on a slab in our DFT code, with a search for lower electronic states, 3 runs (64 to 74 atoms): 14 to 180 s each on 16 vCPUs (AMD EPYC).", "r²SCAN+rVV10 single point on a slab in our DFT code, with a search for lower electronic states, 2 runs (64 to 74 atoms): 59 to 208 s each on 16 vCPUs (AMD EPYC).", "optB88-vdW single point on a slab in our DFT code, with a search for lower electronic states, 2 runs (64 to 74 atoms): 23 to 464 s each on 16 vCPUs (AMD EPYC).", "RPBE single point on a slab in our DFT code, with a search for lower electronic states, 2 runs (64 to 74 atoms): 12 to 183 s each on 16 vCPUs (AMD EPYC).", "searches for saddles and their ends with a learned potential, and not DFT (74 atoms): 32 s on one shared H100.", "rev-vdW-DF2 force constants of an adsorbate by finite differences in our DFT code, 2 runs (74 atoms): 648 to 681 s each on 16 vCPUs (AMD EPYC, Intel Xeon)."]}